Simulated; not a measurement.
{"formula": "Bi2Ti2O7", "space_group": "C2/m", "property": "point defect", "of": {"defect": "interstitial H"}, "method": {"name": "HSE06 supercell at one k-point, with the atoms held where r²SCAN left them after a search in PBEsol, and corrected for its size", "program": "VASP 6.6.1, with our DFT code for the band gap and the permittivities, and pydefect 0.10.1 for the correction", "known_error": "Hydrogen's levels were 0.09 eV from measured ones on average in eight semiconductors, though in wide gaps it came out deep where a shallow state is also seen."}, "notes": ["Charges from +1 to −1 were calculated, in a supercell of 66 atoms whose images lie 9.7 Å apart. There, at one mean-value k-point, away from Γ, VASP relaxed eleven defect structures with PBEsol, and then, with r²SCAN, the best at each charge that the defect held. A relaxation stops, often at its first step in the second functional, once it is predicted to gain under 4 meV more in the first or 8 meV in the second, and that gain is counted. One that runs out of steps may have up to 50 meV left. The size correction (after Kumagai and Oba) uses a static permittivity of 14 to 42 by axis.", "Only its likeliest places were calculated, so a lower one may have been missed. Only the nearest neighbours are listed, so longer bonds may be left out.", "In such a compound of Bi and Ti, HSE06's gap may be too wide as well as too narrow, and the levels' depths err with it.", "The remaining notes are on the crystal's structure and ground state.", "With spin–orbit coupling a gap in r²SCAN is usually too narrow, so it needn't be nearer the real one than the gap without."], "structure": {"cell": {"a": 7.598, "b": 8.203, "c": 5.18, "beta": 96.2}, "sites": [["Bi", "4g", 0, 0.2845, 0], ["Ti", "4i", 0.2391, 0, 0.4594], ["O", "2c", 0, 0, 0.5], ["O", "4i", 0.3922, 0, 0.7719], ["O", "8j", 0.2254, 0.3279, 0.7408]], "relaxed_in": "r²SCAN", "starting_structure": "a calculated one from the Alexandria database"}, "values": {"host_band_gap_eV": 3.86, "stable_charges": [1, -1], "transition_levels": [{"charges": "+1/-1", "above_valence_band_eV": 3.14, "below_conduction_band_eV": 0.71}]}, "ground_state": {"method": "r²SCAN", "program": "our DFT code", "energy_above_hull_meV_per_atom": 47, "magnetic_order": "none"}, "notes_on_the_results": {"notes": ["VASP then ran HSE06 on four of the defect's structures and on the perfect cell, with the atoms held. Those are the states that were stable in r²SCAN or might become so, and the hybrid hasn't tested any other charge. The valence-band top is the perfect cell's highest level, moved by r²SCAN's step from its k-point to the true top, and the gap of 3.9 eV is HSE06's by our DFT code. These values leave out spin–orbit coupling, which narrows the ground state's gap by 0.32 eV.", "As the Fermi level rises through the gap, the defect's charge goes from +1 to −1. (+1/−1) lies 3.14 eV above the valence-band top and 0.71 eV below the conduction-band bottom. It takes more than one electron at once (negative U), and there the charge 0 lies 0.18 eV higher.", "Counting from the valence-band top, the study from r²SCAN's energies, in the same gap, has (+1/−1) at 2.89 eV.", "At a charge of +1, it has 1 O at 1.02 Å. At a charge of −1, it has 2 Ti at 2.10 to 2.14 Å and 1 O at 2.32 Å, and one O atom has moved 1.0 Å away from it.", "The remaining notes are on the crystal's structure and ground state.", "Another structure of this formula, one from the Materials Project in space group Pna2_1, lies 29 meV per atom below the crystal.", "Without spin–orbit coupling, a wide gap in r²SCAN of an oxide of Bi is typically within about 10% of the measured edge of absorption."]}, "run_times": {"this_property": ["Our DFT code, r²SCAN single point (11 atoms, 54 k-points): 7 s on 4 vCPUs (AMD EPYC).", "Our DFT code, HSE06 single point with band energies (11 atoms, 36 k-points, bands at 4 k-points): 45 s on 16 vCPUs (AMD EPYC).", "Our DFT code, r²SCAN single point with band energies (11 atoms, 128 k-points, bands at 4 k-points): 8 s on 4 vCPUs (AMD EPYC).", "Our DFT code, r²SCAN DFPT Γ-point phonons, permittivity and Born charges with their ground state (11 atoms, 54 k-points, further k-points of its own for the field's response): 20 s on 16 vCPUs (AMD EPYC).", "pydefect, finite-size charge corrections, 19 runs: 2 to 6 s each on 4 vCPUs (AMD EPYC), summing to 54 s.", "Its runs, timed or not, include those on the perfect crystal, and the semilocal search for the defect's structures."]}}